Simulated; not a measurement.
{"step": "CH2CHCHCHO* → CH2CHCHCO* + H*", "face": "Ru(0001)", "about": "Part of a network of reactions for the thermal atomic layer deposition of Ru on itself. The slab was cut from the crystal at rev-vdW-DF2's lattice (a = 2.711, c = 4.276 Å), and is 6.4 Å thick, with its lowest 50% of atoms held. In rev-vdW-DF2's tests of this slab with Cl, CO and an adatom, a finer k-mesh than the energies' moved an energy of adsorption by up to 0.01 eV (0.5%), a wider cell (where the site was the same) by 0.01 eV (0.6%), and more held layers by 0.07 eV (3.3%), where the percentages are of those energies' mean size.", "method": "Plane-wave PAW DFT in our DFT code. rev-vdW-DF2 made the structures and vibrations, from starts that learned potentials proposed, and r²SCAN+rVV10, optB88-vdW and RPBE are single points on those structures. optB88-vdW is close kin to rev-vdW-DF2, so their agreement shows little, and RPBE has no dispersion, so it binds large fragments too weakly. A star marks what is adsorbed. Each fragment is alone in its cell on a clean face, where a film that grows is crowded and rough. Energies are electronic, with no zero-point energy unless they say so. The slab is Ru64, with its lowest 32 atoms held, in a cell of 1.02 nm² by 22.5 Å, with a dipole correction. Its k-mesh is 2×2 shifted for structures and 3×3 shifted for energies, which are extrapolated from a Gaussian smearing of 0.2 eV. Each energy had a search for lower electronic states. rev-vdW-DF2's also tested for a magnet, and the other methods have spin only where it found one. Wavenumbers are with the slab held still, so by the reduced mass the stretch of a bond to one of its atoms is too low, by up to about half where that atom is much the lighter. Reactants and products are each at their lowest found, and apart, from runs that aren't among those timed here. Atoms count as bonded within 1.22 times the sum of their covalent radii plus 0.1 Å, and hollows of different stacking aren't told apart.", "search": "The learned potential PET-MAD began 18 scans and 40 guesses with the bonds half made, and refined the lowest, which it also tried at 24 other places. Another learned potential climbed from 32 copies of the lowest tops. DFT tried 4 of the lowest paths, and a lower one may exist. Moves between sites and conformers are taken to be faster than the step. One calculator jumped between all these structures, which is the likely cause of any warning on its trajectory's energy.", "known_errors": ["Against 15 barriers of small molecules on Ru, Rh, Ir and NiAl, derived from measurements (three are those of functionals that match molecular beams, one of them RPBE), the mean absolute error was 0.41 eV (46% of the mean size) in rev-vdW-DF2, 0.50 (55%) in r²SCAN+rVV10, 0.35 (39%) in optB88-vdW and 0.16 (18%) in RPBE. On average rev-vdW-DF2 put the 7 from the gas 0.56 eV (77%) too low, the 5 splittings on the surface 0.29 eV (31%) too low and the 3 recombinations 0.28 eV (22%) too high. In rev-vdW-DF2, 29 differences between them of over 0.2 eV (0.87 on average) were 58% off, and 86% had the right sign. So rev-vdW-DF2 missed our pass mark (0.2 eV and 25%, with differences under 50% off and 85% right in sign). RPBE met it. Trends between faces are barely tested. No measured case had a halogen, a precursor or a large ligand, or was on Mo or a silicide.", "A random 162 steps were searched again on PET-MAD alone, about three times as hard and from another seed. In rev-vdW-DF2 its top was over 0.1 eV lower (about 14% of a typical barrier) in 24, and that much higher in 11. Only 10 of the lower ones were converged saddles that lead to the products, and those were at most 0.5 eV lower.", "As a test of the program alone, VASP made r²SCAN+rVV10 single points on the same structures for 1099 steps of smaller fragments without spin. Its barriers differed from our DFT code's by a mean 0.004 eV (0.6% of their mean size), and by at most 0.03."], "outcome": "The top is a saddle that was converged on DFT's forces, with a negative curvature along its mode. DFT relaxations from its two sides gave the structures before and after it. Those could stop at 0.05 eV/Å, so either may be a shelf and no true minimum.", "top_above_the_reactants_eV": {"rev-vdW-DF2": 0.23, "r²SCAN+rVV10": 0.23, "optB88-vdW": 0.29, "RPBE": 0.27, "range": "0.06 eV, 24% of their mean size (0.06 eV without RPBE)"}, "reaction_energy_eV": {"rev-vdW-DF2": -0.34, "r²SCAN+rVV10": -0.36, "optB88-vdW": -0.27, "RPBE": -0.3, "range": "0.09 eV, 28% of their mean size (0.09 eV without RPBE)", "signs": "agree"}, "rates": {"about": "By transition-state theory, at kT/h over the highest in free energy of the top and the two sides, with no tunnelling, diffusion or count of equivalent paths. Where two fragments meet, a constant is per site, and is to be multiplied by both coverages. The adsorbate's atoms vibrate harmonically on a rigid slab, with imaginary modes and those under 50 cm⁻¹ raised to that, which understates the entropy of what is loosely bound.", "°C": [200, 300, 400], "forward": {"rev-vdW-DF2_zero_point_change_to_the_top_eV": -0.12, "rev-vdW-DF2_prefactor_over_the_top_at_300_°C_per_s": "4.9e+12", "log10_rate_constant_per_s": {"rev-vdW-DF2": [11.4, 11.7, 11.9], "r²SCAN+rVV10": [11.4, 11.7, 11.9], "optB88-vdW": [10.8, 11.1, 11.4], "RPBE": [11.0, 11.4, 11.6], "range": [0.6, 0.6, 0.5], "range_without_RPBE": [0.6, 0.6, 0.5]}}, "backward": {"rev-vdW-DF2_zero_point_change_to_the_top_eV": 0.0, "rev-vdW-DF2_prefactor_over_the_top_at_300_°C_per_s": "8.5e+12", "log10_rate_constant_per_s": {"rev-vdW-DF2": [6.8, 7.9, 8.7], "r²SCAN+rVV10": [6.6, 7.8, 8.6], "optB88-vdW": [6.9, 8.0, 8.7], "RPBE": [6.8, 7.9, 8.7], "range": [0.3, 0.2, 0.1], "range_without_RPBE": [0.3, 0.2, 0.1]}}}, "in_rev-vdW-DF2": {"apart": {"CH2CHCHCHO*": "C to 1 Ru (×4); O to 1 Ru", "CH2CHCHCO*": "C to 1 Ru (×3); C to 3 Ru; O to 1 Ru", "H*": "H to 3 Ru"}, "along_the_path": {"before": {"eV_against_the_top_on_the_structures_mesh": -0.13, "parting_C8–H9_Å": 1.18, "bonded": "C to 1 Ru (×3); C to 3 Ru; H to 1 Ru; O to 1 Ru"}, "top": {"eV_against_the_top_on_the_structures_mesh": 0.0, "parting_C8–H9_Å": 1.52, "bonded": "C to 1 Ru (×3); C to 3 Ru; H to 1 Ru; O to 1 Ru"}, "after": {"eV_against_the_top_on_the_structures_mesh": -0.57, "parting_C8–H9_Å": 2.94, "bonded": "C to 1 Ru (×3); C to 3 Ru; H to 3 Ru; O to 1 Ru"}}, "at_the_top": {"bonds_to_the_slab_Å": {"C1–Ru(s)": [2.2], "C4–Ru(s)": [2.31], "C6–Ru(s)": [2.21], "C8–Ru(s)": [2.14, 2.34, 2.46], "H9–Ru(s)": [1.69], "O10–Ru(s)": [2.09]}, "own_bonds_Å": {"C1–C4": 1.43, "C4–C6": 1.46, "C6–C8": 1.44, "C8–O10": 1.3}, "bader_charge_e": -0.74, "bader_charges_e": {"C1": -0.14, "C4": -0.1, "C6": -0.1, "C8": 0.5, "O10": -1.03}, "work_function_eV": {"clean": 5.3, "with_it": 4.82}, "d_band_centre_of_the_bonded_atoms_when_clean_eV": -1.46, "largest_move_of_a_slab_atom_Å": 0.11, "wavenumbers_cm-1": "714i 90 120 176 274 292 353 381 422 459 567 599 695 714 785 861 900 929 1006 1104 1197 1234 1358 1377 1427 1760 2959 3008 3033 3086", "structure_Å": "C1 0.00 0.00 2.25; H2 0.89 0.57 2.52; H3 -0.94 0.43 2.61; C4 0.07 -1.42 2.16; H5 -0.84 -1.97 2.43; C6 1.27 -2.25 2.16; H7 1.27 -3.15 2.79; C8 2.56 -1.81 1.71; H9 2.77 -0.30 1.75; O10 3.66 -2.43 2.04; Ru(s) -0.08 -0.42 0.09; Ru(s) 1.28 -2.81 0.02; Ru(s) 4.05 -2.81 0.02; Ru(s) 2.69 -0.42 0.07"}}, "run_times": ["a search for a fragment's poses with the learned potential PET-MAD (74 atoms): 689 s on 16 vCPUs (AMD EPYC).", "a search for a step's saddles with the learned potential PET-MAD (74 atoms): 558 s on 16 vCPUs (AMD EPYC).", "rev-vdW-DF2 search for a saddle and its ends in our DFT code, with the learned potential PET-MAD choosing the steps, 2 runs (74 atoms): 532 to 694 s each on 16 vCPUs (AMD EPYC).", "rev-vdW-DF2 relaxation of a slab in our DFT code (64 atoms): 29 s on 16 vCPUs (AMD EPYC).", "rev-vdW-DF2 single point on a slab in our DFT code, with a search for lower electronic states, 3 runs (64 to 74 atoms): 16 to 343 s each on 16 vCPUs (AMD EPYC).", "r²SCAN+rVV10 single point on a slab in our DFT code, with a search for lower electronic states, 2 runs (64 to 74 atoms): 130 to 212 s each on 16 vCPUs (AMD EPYC).", "optB88-vdW single point on a slab in our DFT code, with a search for lower electronic states, 2 runs (64 to 74 atoms): 32 to 74 s each on 16 vCPUs (AMD EPYC).", "RPBE single point on a slab in our DFT code, with a search for lower electronic states, 2 runs (64 to 74 atoms): 24 to 64 s each on 16 vCPUs (AMD EPYC).", "searches for saddles and their ends with a learned potential, and not DFT (74 atoms): 12 s on one shared H100.", "rev-vdW-DF2 force constants of an adsorbate by finite differences in our DFT code, 2 runs (74 atoms): 562 to 598 s each on 16 vCPUs (AMD EPYC)."]}